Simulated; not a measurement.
{"formula": "In2Sn2Se5", "space_group": "C2/m", "property": "relaxed structure and formation energy", "method": {"name": "r²SCAN+rVV10", "program": "dft", "known_error": "On layered crystals in our tests, it missed measured formation enthalpies by 0.08 eV per atom and volumes by 1.9% on average. Its competing phases and elements may have used any of our builds. Put on one zero, their energies agreed within 0.13 meV per atom in nine of ten, but about one magnetic run in fifty ended in another state."}, "notes": ["A learned potential took the relaxation's first steps, and DFT finished it. No distortion of lower symmetry was looked for, except any that an order of spins or orbitals brings, so the crystal may be unstable against one.", "The values with spin–orbit coupling rest on a further run, with no atom moved. All the others leave it out.", "The hull is built from a list of measured and predicted phases of these elements, in the same method. Most of those were relaxed by a learned potential and then loosely by DFT, which in a few left the potential's cell as it was.", "A label such as Se1 counts that element's sites, in the structure's order.", "The formation energy is relative to fcc In, grey Sn and trigonal Se.", "Our list of phases has no other structure of this formula, so none was compared."], "caution": "Some of these results are doubtful; see the notes after them.", "values": {"formation_energy_eV_per_atom": -0.524, "energy_above_hull_meV_per_atom": 63, "cohesive_energy_eV_per_atom": 3.38, "band_gap_eV": 0.09, "gap_is_direct": true, "least_direct_gap_eV": 0.09, "density_g_per_cm3": 5.52, "volume_Å3_per_atom": 28.78, "magnetic_order": "none", "formation_energy_with_spin_orbit_eV_per_atom": -0.519, "band_gap_with_spin_orbit_eV": 0.06, "least_direct_gap_with_spin_orbit_eV": 0.06, "dimensions_of_bonding": 2, "is_polar": false, "nearest_neighbours_Å": {"In–Se": 2.53, "Sn–Se": 2.81}, "neighbours": {"In": "5 Se (4 at 2.53 to 2.67 and 1 at 3.44 Å)", "Sn": "5 Se (1 at 2.81, 2 at 2.83 and 2 at 3.19 Å) and 1 Sn at 3.30 Å", "Se1": "2 In at 2.67 Å (180° apart) and 4 Sn at 3.19 Å", "Se2": "1 In at 2.53 Å and 2 Sn at 2.83 Å", "Se3": "3 In (2 at 2.61 and 1 at 3.44 Å) and 1 Sn at 2.81 Å"}, "lowest_mixture_of_other_formulas": [{"formula": "In2Se3", "space_group": "I4_1/amd", "share_of_atoms": 0.556, "formation_energy_eV_per_atom": -0.674, "structure_is_by_analogy": true}, {"formula": "SnSe", "space_group": "Pnma", "share_of_atoms": 0.444, "formation_energy_eV_per_atom": -0.478, "structure_is_from": "the Materials Project"}], "energy_above_that_mixture_meV_per_atom": 63}, "structure": {"cell": {"a": 18.473, "b": 4.16, "c": 6.776, "beta": 95.72}, "sites": [["In", "4i", 0.1352, 0, 0.8909], ["Sn", "4i", 0.4403, 0, 0.6651], ["Se", "2a", 0, 0, 0], ["Se", "4i", 0.1454, 0, 0.5214], ["Se", "4i", 0.3218, 0, 0.8949]], "relaxed_in": "r²SCAN+rVV10", "before_relaxation": {"source": "a calculated one from the Alexandria database", "space_group": "C2/m", "cell": {"a": 19.543, "b": 4.216, "c": 6.815, "beta": 95.11}, "sites": [["In", "4i", 0.1293, 0, 0.89], ["Sn", "4i", 0.4386, 0, 0.666], ["Se", "2a", 0, 0, 0], ["Se", "4i", 0.1431, 0, 0.5203], ["Se", "4i", 0.326, 0, 0.9003]]}}, "notes_on_the_results": {"notes": ["With a gap as narrow as this crystal's, r²SCAN+rVV10 can put the wrong valley lowest, as it does in Ge.", "Through its 5 Se, In shares edges with 2 In and 2 Sn, and corners with 3 In (In–Se–In 105 to 180°) and 5 Sn. Through its 5 Se, Sn shares edges with 2 In and 3 Sn, and corners with 5 In and 2 Sn (Sn–Se–Sn 180°).", "The strongest bonds, judged by their lengths, form layers, and the shortest contact between those is In–Se at 3.44 Å.", "No moments survive from a start with parallel spins.", "The band gap is direct, at Γ.", "Spin–orbit coupling changes the gap by at most a third, and on average narrows the direct gaps by under a third of the least one, so the bands are taken not to be inverted by it.", "In r²SCAN+rVV10, a gap as narrow as this crystal's is often half the real one, or less."]}, "run_times": {"relaxation_and_ground_state": ["The learned potential PET-MAD, first guess at the structure, which DFT may not use (9 atoms): 15 s on 4 vCPUs (AMD EPYC).", "r²SCAN+rVV10 single point, 3 runs (9 atoms): from 17 s (36 k-points, spin-polarised) to 20 s (135 k-points) on 4 vCPUs (AMD EPYC), summing to 54 s.", "r²SCAN+rVV10 single point (9 atoms, 144 k-points, spin-polarised, light settings): 11 s on 16 vCPUs (AMD EPYC).", "r²SCAN+rVV10 relaxation, 3 runs (9 atoms): from 15 s (360 k-points, 2 steps) to 22 s (144 k-points, 6 steps) on 16 vCPUs (AMD EPYC), summing to 53 s.", "r²SCAN+rVV10 single point with band energies, 3 runs (9 atoms, 200 k-points): from 7 s (bands at 5 k-points) to 17 s (bands at 254 k-points) on 16 vCPUs (AMD EPYC), summing to 32 s.", "r²SCAN+rVV10+SOC single point with band energies, 2 runs (9 atoms, 135 k-points): 15 s (with a search for the band edges over many further k-points) and 22 s (bands at 10 k-points) on 16 vCPUs (AMD EPYC).", "Together these used 40 vCPU-minutes."]}}